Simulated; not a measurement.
{"formula": "Y3Rh2Zn9", "space_group": "Immm", "property": "Bader charges", "method": {"name": "r²SCAN, with Bader's analysis of the density", "program": "our DFT code", "known_error": "In our tests on over 100 crystals, our DFT code's and VASP's mean charges of an element differed by 0.01 e in the median, and by about 0.3 e at most, in perchlorates, where our DFT code's match a calculation with all the electrons."}, "notes": ["Sites are numbered by element in the order of the structure's list, and are given only where an element's atoms differ by 0.05 e or more.", "A Bader charge is not an oxidation state: in a salt it's usually smaller, and in an alloy it also counts how the atoms share the space.", "Our own script averages the atoms' charges, and gives any maximum of the density on a bond between two like atoms of a non-metal or metalloid to those atoms.", "Electrons between the atoms, as in an electride, count as an atom's unless the density has a maximum there."], "structure": {"cell": {"a": 4.274, "b": 8.913, "c": 12.659}, "sites": [["Y", "2a", 0, 0, 0], ["Y", "4i", 0, 0, 0.3075], ["Rh", "4h", 0, 0.1871, 0.5], ["Zn", "2d", 0.5, 0, 0.5], ["Zn", "8l", 0, 0.2789, 0.1262], ["Zn", "8l", 0, 0.3589, 0.3358]], "relaxed_in": "r²SCAN", "starting_structure": "a calculated one from the Alexandria database"}, "values": {"mean_charges_e": {"Y": 1.67, "Rh": -1.01, "Zn": -0.33}, "charges_of_unlike_sites_e": {"Zn1": -0.01, "Zn2": -0.32, "Zn3": -0.43}, "mean_basin_volumes_Å3": {"Y": 15.7, "Rh": 20.7, "Zn": 17.0}}, "ground_state": {"method": "r²SCAN", "program": "our DFT code", "energy_above_hull_meV_per_atom": 32, "magnetic_order": "none"}, "run_times": {"this_property": ["Our DFT code, r²SCAN single point with Bader charges (14 atoms, 400 k-points): 18 s on 16 vCPUs (AMD EPYC)."]}}